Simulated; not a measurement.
{"formula": "CaGeF6", "space_group": "Fm-3m", "property": "spin–orbit splittings at the band edges", "method": {"name": "r²SCAN with spin–orbit coupling", "program": "dft", "known_error": "In our tests on 11 semiconductors with no atom heavier than tellurium, r²SCAN's split-off energies were typically 5% under the measured ones (in Carrier and Wei, arXiv:cond-mat/0403409), while its gaps are usually too narrow, and its spin splittings have had only one test against measurement (Sakano et al., arXiv:1205.3005)."}, "notes": ["The bands, and so the gap, were made self-consistent with spin–orbit coupling, with no atom moved.", "The crystal has an inversion, which with time reversal keeps every level twofold, so no band's spins are split.", "The remaining notes are on the crystal's structure and ground state.", "The gap of a halide in r²SCAN is typically 25 to 35% too narrow, by our tests."], "caution": "The crystal's structure or ground state is in some doubt; see the notes after the results.", "structure": {"cell": {"a": 8.081}, "sites": [["Ca", "4a", 0, 0, 0], ["Ge", "4b", 0.5, 0.5, 0.5], ["F", "24e", 0.2776, 0, 0]], "relaxed_in": "r²SCAN", "starting_structure": "a calculated one from the Open Quantum Materials Database"}, "values": {"r²SCAN_gap_without_the_coupling_eV": 7.37, "r²SCAN_gap_with_the_coupling_eV": 7.36, "valence_top_at": "Γ", "conduction_bottom_at": "Γ", "valence_split_off_energy_eV": 0.033, "valence_spin_splitting_meV": 0, "valence_spin_splitting_coefficient_α_eV_Å": 0, "conduction_spin_splitting_meV": 0, "conduction_spin_splitting_coefficient_α_eV_Å": 0}, "ground_state": {"method": "r²SCAN", "program": "dft", "energy_above_hull_meV_per_atom": 7, "magnetic_order": "none"}, "notes_on_the_results": {"notes": ["Without the coupling, the valence edge at Γ is a threefold level. With it, the edge there is fourfold, counting spins, and a twofold level lies 33 meV lower, which is the split-off energy.", "Without the coupling, the conduction edge isn't a threefold level that lies clear of the other bands, so it gets no split-off energy.", "The remaining notes are on the crystal's structure and ground state.", "The crystal lies 7 meV per atom above another structure of this formula, one built by analogy with a form of CaSnF₆, in space group R-3."]}, "run_times": {"this_property": ["r²SCAN+SOC single point with band energies (8 atoms, 4×4×4 k-mesh, with a search for the band edges over many further k-points): 6 s on 16 vCPUs (AMD EPYC)."]}}